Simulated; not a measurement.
{"formula": "Ba2ScPuS6", "space_group": "P2_1/c", "property": "magnetic ground state among collinear orders", "method": {"name": "r²SCAN+rVV10", "program": "dft", "known_error": "On compounds of Ce, Yb and the actinides in our tests, it told rightly whether a magnet has a net moment or is an antiferromagnet in 29 of 41, and gave moments to 30 of 43 that have no magnetic order."}, "notes": ["The moments are spins alone, and a site's is that within a sphere whose radius is about 0.4 of its atom's shortest bond.", "A label such as S1 counts that element's sites, in the structure's order.", "The values with spin–orbit coupling rest on a further run, with no atom moved and the spins started along c. All the others leave it out. A small change in an actinide's spin doesn't show that the coupling matters little.", "A partly filled 5f shell has several states in r²SCAN, and a calculation can end in one that is up to 0.1 eV per atom above the lowest, with another gap and another ranking of the magnetic orders.", "The moments on plutonium are the spins alone, without the orbital moment, which opposes the spin and is usually as large or larger. The real moments on plutonium, and their order, may be quite different, or they may vanish.", "r²SCAN puts the filled 5f levels of plutonium too high and the empty ones too low, so the real gap may be much wider than r²SCAN's."], "caution": "Some of these results are doubtful; see the notes after them.", "structure": {"cell": {"a": 7.073, "b": 7.169, "c": 12.292, "beta": 124.96}, "sites": [["Ba", "4e", 0.2379, 0.0491, 0.7488], ["Sc", "2a", 0, 0, 0], ["Pu", "2d", 0.5, 0, 0.5], ["S", "4e", 0.1713, 0.2108, 0.4632], ["S", "4e", 0.255, 0.7075, 0.465], ["S", "4e", 0.3171, 0.0073, 0.2482]], "relaxed_in": "r²SCAN+rVV10", "starting_structure": "a calculated one from the Alexandria database"}, "values": {"magnetic_order": "antiferromagnetic", "kind_of_order_is_decided_in_this_method": true, "net_moment_μB_per_formula_unit": 0.0, "site_moments_μB": {"Pu": [3.45, -3.45], "S1": [0.08, -0.08], "S2": [0.07, -0.07], "S3": [0.08, -0.08]}, "with_spin_orbit": {"sizes_of_spin_moments_μB": {"Pu": 3.18}}, "without_it_on_the_same_k_points": {"sizes_of_spin_moments_μB": {"Pu": 3.45}}, "list_of_orders": [{"order": "the ground state's order (spins opposed in all of the Pu–Pu pairs at 7.07 Å, half at 7.12 Å and none at 7.17 Å)", "energy_meV_per_magnetic_atom": -3.2}, {"order": "spins opposed in none of the Pu–Pu pairs at 7.07 Å, half at 7.12 Å and all at 7.17 Å", "energy_meV_per_magnetic_atom": -1.4}, {"order": "parallel spins", "energy_meV_per_magnetic_atom": 0}, {"order": "spins opposed in none of the Pu–Pu pairs at 7.07 Å, half at 7.12 Å and none at 7.17 Å", "energy_meV_per_magnetic_atom": 0.1}]}, "ground_state": {"method": "r²SCAN+rVV10", "program": "dft", "energy_above_hull_meV_per_atom": 68}, "notes_on_the_results": {"notes": ["By their coarse meshes of k-points, the list's energies can be several meV off.", "Spins are opposed in all of the Pu–Pu pairs at 7.07 Å and in half at 7.12 Å. The spins form alternating (1 0 −2) layers, 5.8 Å apart. With its spins parallel, the net moment is 3.00 μB per formula unit, which counts the spin outside the spheres too.", "This is the lowest state found from eight collinear starts. The list's distances and energies, per Pu, are from rougher runs with fewer k-points, on the structure relaxed from parallel spins. With the full k-points, and relaxed only where that promised a gain, this state lies 3.1 meV per Pu below parallel spins. Relaxing this order promised next to no gain, so its structure is the one to which the parallel start relaxed. The list leaves out further states, from +1.6 up."]}}